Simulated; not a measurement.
{"formula": "LaFe3Al2", "space_group": "P6/mmm", "property": "orbital make-up of the electronic states", "method": {"name": "r²SCAN, with Löwdin's projections of the states", "program": "our DFT code", "known_error": "In our tests on 61 crystals, our DFT code and VASP agreed within 0.05 eV on a centre and 1 point on a share nine times in ten, but another choice of orbitals often changes a share by 10 to 60% of itself, and typically moves a centre by 0.1 eV, or by 0.3 for an early metal's d and 0.7 for a metal's p."}, "notes": ["Our DFT code projects the states on free atoms' orbitals, made orthogonal by Löwdin's method, and our own script averages over energy, so counts and shares are approximate.", "A shell's centre is the mean energy of the middle 80% of its filled states, over all its element's atoms, and its marks are the means around their 10% and 90% points. Its count includes its share of the bonds, so a formally empty shell has one too.", "Energies are from the Fermi level, and states are counted down to −12 eV, or −17 for La 5d and Al 3p. A shell may have gaps between its marks, so its centre is a mean and needn't be a level. Weight in a distant band can pull a mark far out, and the centre too.", "Densities of states are of both spins, and are converged to about 5%, except beside narrow peaks and in dips. Those at the Fermi level are averaged over about 0.1 eV, so beside a steep edge they take in its tail.", "The rest of the states lies in shells that aren't named, such as most elements' outer s, or in no orbital, as between the atoms. Most metals' empty p shells aren't projected on, so their neighbours' counts and shares take in part of that weight.", "The d shell of La is wide enough to take in part of the neighbours' states, so its weight in the filled states and at the Fermi level can be too high.", "The f shell of La is empty in the free atom, so its count is mixed in from other states, and its weight in the filled states and at the Fermi level depends much on the projection.", "The remaining notes are on the crystal's structure and ground state.", "r²SCAN puts the magnetic metals Cr, Fe and Co too low in energy beside many of their compounds, so one that has been made can seem unstable, most of all where that element is among its competing phases.", "r²SCAN can give a metal moments that are too large, or that the real one lacks, and can choose the wrong order."], "structure": {"cell": {"a": 5.287, "c": 4.162}, "sites": [["La", "1a", 0, 0, 0], ["Fe", "3g", 0.5, 0, 0.5], ["Al", "2c", "1/3", "2/3", 0]], "relaxed_in": "r²SCAN", "starting_structure": "a calculated one from the Alexandria database"}, "values": {"filled_shells": {"La 5d": {"electrons_per_atom": 2.7, "centre_eV": -2.11, "lower_mark_eV": -5.7, "upper_mark_eV": -0.3}, "La 4f": {"electrons_per_atom": 0.2, "centre_eV": -1.6, "lower_mark_eV": -3.9, "upper_mark_eV": -0.3}, "Fe 3d": {"electrons_per_atom": 6.7, "centre_eV": -2.36, "lower_mark_eV": -3.8, "upper_mark_eV": -0.7}, "Al 3p": {"electrons_per_atom": 2.4, "centre_eV": -2.92, "lower_mark_eV": -7.7, "upper_mark_eV": -0.7}}, "states_at_the_fermi_level_per_eV_per_atom": 0.47, "mean_states_per_eV_per_atom_in_ranges_from_the_fermi_level": {"−1.5 to 0 eV": 1.07, "−0.3 to 0 eV": 0.59, "0 to 0.3 eV": 0.51, "0 to 1.5 eV": 0.63}, "shares_at_the_fermi_level_percent": {"Fe 3d": 40, "La 5d": 24, "Al 3p": 11, "La 4f": 2, "the rest": 23}, "states_at_the_fermi_level_per_eV_per_atom_of_its_element": {"La 5d": 0.68, "La 4f": 0.047, "Fe 3d": 0.38, "Al 3p": 0.16}}, "ground_state": {"method": "r²SCAN", "program": "our DFT code", "energy_above_hull_meV_per_atom": 142, "magnetic_order": "antiferromagnetic"}, "notes_on_the_results": {"notes": ["Within 1.5 eV of the Fermi level the density of states, per eV and atom and averaged over about 0.1 eV, is highest (1.59) at −1.15 eV. It stays above half of that from −1.53 to −0.33 eV, which reaches beyond those 1.5 eV. Within 1.5 eV of the Fermi level it is lowest (0.44) at +0.65 eV."]}, "run_times": {"this_property": ["Our DFT code, r²SCAN single point with density of states (12 atoms, 320 k-points, 1,568-point k-mesh for the density of states, spin-polarised): 19 s on 16 vCPUs (AMD EPYC)."]}}